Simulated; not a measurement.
{"property": "capture of carriers at a defect's level", "host": "4H-SiC", "formula": "SiC", "space_group": "P6_3mc", "defect": "vanadium (V, which isn't a vacancy) on a site of Si next to a vacancy of C", "symbol": "V_Si–v_C", "level": "(+2/+1)", "lies_on": "the hexagonal site of C and the hexagonal site of Si", "method": "Every value is calculated by DFT, and not measured, in our plane-wave PAW DFT code. Each is under its method's name: the screened hybrid HSE06; DD-r²SCAN, which is r²SCAN with a share of 1/ε∞ = 0.151 of unscreened exact exchange; the middle-range hybrid HISS; or plain r²SCAN, whose gap is too narrow. The cell has 160 sites, on r²SCAN's lattice, with a shifted 2×2×2 k-mesh and smooth cutoffs centred on 390 eV (HSE06, DD-r²SCAN, HISS and r²SCAN). Each charge's start came from a search of many sites, shapes and spins in r²SCAN and HSE06, on an earlier build. HSE06 relaxed those starts. To find two states that a downhill path joins, one charge's structure is then given the other charge and relaxed. Each method relaxed both states at those spins, and followed each along the line through the minima, with closed shells kept unpolarised. Lower electronic states were searched for at both minima's structures, and not at the other points. The points take a looser SCF tolerance than the default, which moved a test's energy by under 0.2 meV. Where the carrier leaves its orbital on the defect, the difference of the two curves is extended as a straight line. Levels have Kumagai and Oba's correction (Phys. Rev. B 89, 195205), and count from that method's own band edges. The ions beyond the cell are added, as a second vibration that a point charge displaces, to the relaxation energies, Huang–Rhys factors, light, barriers and cross-sections. Cross-sections follow Alkauskas, Yan and Van de Walle (Phys. Rev. B 90, 075202), on each method's anharmonic curves. All take HSE06's electron–phonon coupling with the bands within 26 meV of the edge, uncorrected for the cell's charge, and a point charge's Sommerfeld factor at HSE06's harmonic mean mass. That analysis is by our own code. There is no spin–orbit coupling, dispersion term, vibrational entropy or narrowing of the gap by vibrations.", "lab_check": {"result": "This kind missed most of the marks that were set before it was compared with measurements. Only its levels passed. The figures are HSE06's, mostly for Si, Ge and GaN, and no gate oxide or silicon nitride was checked.", "levels": "Passed in HSE06 and DD-r²SCAN, and missed in the other two. 55 of 57 were found, and missed by 0.13 eV on average (10% of the gap), and by up to 0.67. DD-r²SCAN's missed by 0.13, HISS's by 0.18 and r²SCAN's by 0.28. Differences within a host missed by 0.14 eV, which is 90% of their mean size, though those over 0.2 eV had the right sign in 93% of pairs. The only three in oxides (Ga₂O₃ and ZnO) were all about 0.4 eV too shallow (34 to 71% of their depth). HSE06's gaps of GaN and AlN are 8% too narrow, and the other hybrids' 5 to 16% too wide. Oxides' gaps may be further off.", "relaxation_energies": "Missed. 20 were too large by 0.17 eV on average (53% of the measured mean), as an offset and not a factor, and the other hybrids' were larger still. In GaN about 0.07 eV of that comes from how the measured ones are defined. Changes within a host were good to 28%, and those over 0.1 eV had the right sign in 96% of pairs. Ten phonon energies were 37% too low, largely as they leave out the ions beyond the cell.", "light": "Missed. All 16 energies were too low, by 0.45 eV on average (17%; DD-r²SCAN's missed by 12% and HISS's by 11%) and by up to 1.3 in ZnO, though changes over 0.2 eV within a host all had the right sign. Ten widths in GaN were within 11% on average, but their order was unreliable.", "cross_sections": "Missed badly. 30 of 44 got a value. The 16 that release under three times their relaxation energy were off by a median factor of 10, and by up to 10⁵. The other 14 were off by a median factor of about 6,000, and by up to 10¹⁰ or more, nearly all too low, as were all 7 at attractive centres.", "barriers": "Missed. The cross-sections' own had a value for only 11, which missed by 0.02 eV on average, or as much as their size. Of the 16 classical barriers on the curves, 8 were under 0.1 eV, and the rest were 0.12 to 2.3 eV. So a high barrier or a small cross-section here doesn't show that the real capture is slow."}, "known_error": "A random sample, of 69 levels of 25 defects, was repeated in HSE06 in a cell about twice as large, at one k-point. In gaps over 2 eV the levels moved by 0.3% of the gap on average, the relaxation energies by 1.5% of their mean and the barriers by 5% of theirs. In narrower gaps those were 1.3%, 7% and 27%, the last mostly in a few cases. Cross-sections typically moved under twofold, but at worst by over 10⁵ (in Ge). By the later, fuller set of those repeats, about one in nine distances between the minima, and one in seven Huang–Rhys factors, moved by 10% or more. Searching 26 crossings in all coordinates changed their barriers by about 20% of their mean, and lowered 5 by over 0.1 eV. In a small cell, VASP's HSE06 repeated 172 sums of the two relaxation energies to 0.3% of their mean in the wider gaps, and to 0.5% in the narrower. In one more it ended in another electronic state, and was 55% higher. A barrier that rests on an extended curve is rough. Searching 61 defects again, with three times the random moves, found a lower state at 7 of their 183 stable charges (4%).", "definitions": "Q is the mass-weighted distance along the straight line from the higher charge's minimum (x = 0) to the lower's (x = 1). A charge's relaxation energy is its energy at the other's structure above its own minimum. Its phonon energy is from the cell's curvature along Q about that minimum, and its Huang–Rhys factor counts the phonons in its relaxation. A barrier on the curves is the least classical energy at which the two states meet, with the carrier at its band's edge. Tunnelling or a crossing off the line can make a real activation energy far lower, and a repulsive centre's field adds to it. Marcus's is (released − λ)²/4λ, for the mean relaxation energy λ, where the two are within twofold. A capture is inverted if it releases more than the final charge's relaxation energy. Light's energies are vertical ones, between the level and that band's edge. They're given where they lie in the gap and both charges keep the carrier on the defect, and don't show that it glows. A width is at half height, for a Gaussian. It takes one vibration along the line for all those in the cell, and so is narrower than they would give wherever soft and stiff ones both take part. A cross-section is for direct capture by many phonons alone, into one final structure, and is the coefficient over √(3kT/m), with the density-of-states mass. It leaves out capture through excited or hydrogen-like states, other vibrations, Auger capture and light, so a real one can be far larger. The carrier is taken to be in its band, though many oxides trap holes by themselves. A host's atom between the sites, with an empty site beside it, has sometimes just swung aside by about 1 Å, with its bonds whole. A small v is a vacancy.", "notes_with_values_in_HSE06_unless_they_name_another_method": ["Some of these results are doubtful; see the notes after them."], "band_gap_eV": {"HSE06": 3.14, "DD-r²SCAN": 3.5, "HISS": 3.68, "r²SCAN": 2.61}, "level_above_valence_band_eV": {"HSE06": 0.15, "DD-r²SCAN": 0.2, "HISS": 0.24, "r²SCAN": -0.16}, "distance_between_the_minima_u½Å": {"HSE06": 0.97, "DD-r²SCAN": 1.0, "HISS": 0.9, "r²SCAN": 0.99}, "longest_move_of_an_atom_Å": {"HSE06": 0.1, "DD-r²SCAN": 0.1, "HISS": 0.09, "r²SCAN": 0.1}, "part_of_each_relaxation_energy_from_ions_beyond_the_cell_eV": 0.09, "states": [{"charge": 2, "net_spin_μB": 1, "structure_in_HSE06": "One V lies on a 4-fold site of Si, with 3 C at 1.94 to 1.96 Å. A 4-fold site of C is empty, 1.74 Å from the V.", "relaxation_energy_eV": {"HSE06": 0.35, "DD-r²SCAN": 0.35, "HISS": 0.37, "r²SCAN": 0.3}, "phonon_energy_meV": {"HSE06": 48, "DD-r²SCAN": 47, "HISS": 55, "r²SCAN": 44}, "Huang_Rhys_factor": {"HSE06": 6.1, "DD-r²SCAN": 6.2, "HISS": 5.9, "r²SCAN": 5.6}}, {"charge": 1, "net_spin_μB": 2, "structure_in_HSE06": "One V lies on a 4-fold site of Si, with 3 C at 2.01 Å. A 4-fold site of C is empty, 1.64 Å from the V.", "relaxation_energy_eV": {"HSE06": 0.36, "DD-r²SCAN": 0.36, "HISS": 0.39, "r²SCAN": 0.33}, "phonon_energy_meV": {"HSE06": 48, "DD-r²SCAN": 48, "HISS": 55, "r²SCAN": 45}, "Huang_Rhys_factor": {"HSE06": 6.3, "DD-r²SCAN": 6.4, "HISS": 6.2, "r²SCAN": 6.0}}], "electron_capture": {"reaction": "V_Si–v_C(+2) + e⁻ → V_Si–v_C(+1)", "centre": "attractive", "energy_released_eV": {"HSE06": 2.99, "DD-r²SCAN": 3.3, "HISS": 3.44, "r²SCAN": 2.77}, "barrier_rests_on_an_extended_curve_in": "HSE06, DD-r²SCAN and HISS", "barrier_on_the_curves_eV": {"HSE06": "over 2.5", "DD-r²SCAN": "over 2.5", "HISS": "over 2.5", "r²SCAN": "over 2.5"}, "Marcus's_barrier_eV": {"HSE06": "over 2.5", "DD-r²SCAN": "over 2.5", "HISS": "over 2.5", "r²SCAN": "over 2.5"}, "emitted_light_eV": {"HSE06": 2.63, "DD-r²SCAN": 2.94, "HISS": 3.05, "r²SCAN": 2.44}, "its_width_at_0_K_eV": {"HSE06": 0.36, "DD-r²SCAN": 0.36, "HISS": 0.39, "r²SCAN": 0.35}, "doubts_on_the_cross_section": "In HSE06 the capture releases over three times its relaxation energy, where one vibration gives far too little, and other routes usually take over. An attractive centre often captures much faster through its hydrogen-like states.", "direct_multiphonon_cross_section_at_300_K_cm²": {"HSE06": "under 1e-24", "DD-r²SCAN": "under 1e-24", "HISS": "under 1e-24", "r²SCAN": "under 1e-24"}, "in_HSE06": {"coupling_eV_per_u½Å": 0.012, "coupling_taken_at": "V_Si–v_C(+2)", "Sommerfeld_factor_at_300_K": 19.0}}, "hole_capture": {"reaction": "V_Si–v_C(+1) + h⁺ → V_Si–v_C(+2)", "centre": "repulsive", "energy_released_eV": {"HSE06": 0.15, "DD-r²SCAN": 0.2, "HISS": 0.24, "r²SCAN": -0.16}, "barrier_on_the_curves_eV": {"HSE06": 0.03, "DD-r²SCAN": 0.02, "HISS": 0.01}, "Marcus's_barrier_eV": {"HSE06": 0.03, "DD-r²SCAN": 0.02, "HISS": 0.01, "r²SCAN": 0.18}, "absorbed_light_that_frees_the_carrier_eV": {"HSE06": 0.51, "DD-r²SCAN": 0.57, "HISS": 0.63, "r²SCAN": 0.17}, "direct_multiphonon_cross_section_at_300_K_cm²": {"HSE06": 4e-18, "DD-r²SCAN": 6.7e-18, "HISS": 6.1e-18}, "its_range_among_the_hybrids_in_decades": 0.2, "in_HSE06": {"coupling_eV_per_u½Å": 0.032, "coupling_taken_at": "V_Si–v_C(+2)", "Sommerfeld_factor_at_300_K": 0.0028, "coefficient_at_300_K_cm³_per_s": 3.6e-11, "cross_section_cm²": {"150 K": 7.2e-19, "450 K": 8.4e-18}, "its_activation_energy_near_300_K_eV": 0.05}}, "agreement_between_methods": {"the_level_lies": {"in the gap's lower half": "HSE06, DD-r²SCAN and HISS", "outside the gap": "r²SCAN"}, "the_lower_barrier_on_the_curves_is": {"the hole's": "HSE06, DD-r²SCAN, HISS and r²SCAN"}, "the_electron's_capture_is": {"inverted": "HSE06, DD-r²SCAN, HISS and r²SCAN"}, "the_hole's_capture_is": {"not inverted": "HSE06, DD-r²SCAN, HISS and r²SCAN"}, "range_of_λ_among_the_hybrids_as_percent_of_its_mean": 8}, "atoms_in_HSE06": {"orbital_that_takes_the_carrier": "By Löwdin's projections at x = 0.5 and one k-point, which can make like atoms differ, it has 70% on V1 (mostly d), and 3% on the half of the atoms that is furthest from the defect.", "bonds_and_near_distances_that_change_most_Å_from_+2_to_+1": ["Si3–V1 3.071 → 2.949", "V1–Si2 3.065 → 2.949", "Si1–V1 3.061 → 2.948", "C1–V1 1.936 → 2.013", "C3–V1 1.956 → 2.014", "C2–V1 1.956 → 2.013", "Si5–C2 1.902 → 1.865", "Si4–C3 1.902 → 1.865", "C1–Si6 1.912 → 1.886"], "shortest_distances_between_a_vacancy's_neighbours_Å": ["Si–V 3.06 → 2.95 (3.08 in the perfect crystal)", "V–Si 3.06 → 2.95 (3.08 in the perfect crystal)", "Si–V 3.07 → 2.95 (3.08 in the perfect crystal)", "Si–Si 3.25 → 3.22 (3.08 in the perfect crystal)", "Si–Si 3.27 → 3.22 (3.08 in the perfect crystal)", "Si–Si 3.27 → 3.22 (3.08 in the perfect crystal)"], "columns": "atom | place at x = 0, in Å from the defect's middle | move to x = 1, in Å | moments at x = 0 and 1, in μB", "nearest_atoms": ["V1 | 0.00 -0.01 -0.87 | 0.00 0.03 0.10 | 0.97 1.64", "C1 | 0.00 -1.78 -1.65 | 0.00 -0.02 0.01 | -0.02 -0.01", "C2 | -1.53 0.92 -1.66 | -0.04 0.00 0.01 | -0.01 -0.01", "C3 | 1.53 0.92 -1.66 | 0.04 0.00 0.01 | -0.01 -0.01", "Si1 | -1.63 0.95 1.54 | 0.02 -0.01 -0.02 | 0.02 0.05", "Si2 | 1.63 0.95 1.54 | -0.02 -0.01 -0.02 | 0.02 0.05", "Si3 | 0.00 -1.89 1.56 | 0.00 0.04 -0.04 | -0.01 0.05", "Si4 | 3.08 0.01 -1.03 | 0.01 0.01 -0.01 | 0.00 0.01", "Si5 | -3.08 0.01 -1.03 | -0.01 0.01 -0.01 | 0.00 0.01", "Si6 | 0.00 -1.75 -3.56 | 0.00 0.00 0.04 | 0.00 0.00"]}, "curves_in_HSE06": {"columns": "x | Q in u½Å | the cell's energy in eV above its own minimum, of V_Si–v_C(+2) | of V_Si–v_C(+1). Brackets mark a point that the curve leaves out, as one charge's electrons are changing their state there or before it, and a dash one that wasn't obtained.", "points": ["-3.05 | -2.97 | 2.603 | (4.415)", "-2.25 | -2.19 | 1.404 | 2.864", "-1.49 | -1.45 | 0.605 | 1.674", "-0.73 | -0.71 | 0.143 | 0.806", "0.00 | 0.00 | 0.000 | 0.268", "0.25 | 0.24 | 0.016 | 0.151", "0.50 | 0.49 | 0.065 | 0.067", "0.75 | 0.73 | 0.146 | 0.017", "1.00 | 0.97 | 0.258 | 0.000", "1.72 | 1.68 | (0.712) | 0.139", "2.51 | 2.44 | – | 0.598", "3.31 | 3.22 | – | 1.398", "4.15 | 4.04 | – | 2.598"]}, "host_crystal": {"primitive_cell_Å": ["3.0779 0.0000 0.0000", "-1.5390 2.6655 0.0000", "0.0000 0.0000 10.0772"], "supercell_matrix": [[0, 4, 0], [2, -1, -1], [-5, -2, 0]], "nearest_image_Å": 12.3, "means_over_directions_in_r²SCAN": {"optical_permittivity": 6.64, "static_permittivity": 10.0, "mean_longitudinal_optical_phonon_meV": 121}, "masses_of_one_band_and_valley_in_HSE06": {"electron": {"density_of_states": 0.35, "harmonic_mean": 0.34}, "hole": {"density_of_states": 1.6, "harmonic_mean": 0.68}}}, "notes_on_the_results": {"notes_with_values_in_HSE06_unless_they_name_another_method": ["This V_Si–v_C(+2) lies 0.17 eV above the lowest that was found at that charge, which lies on the hexagonal site of C and the quasi-cubic site of Si. The level between the two charges' lowest states, which needs a change of site, is at 0.32 eV from the valence band's edge.", "In r²SCAN the level lies outside the gap, so one of the two charges would give up its carrier to a band."]}, "run_times": ["HSE06 relaxation and search for lower electronic states in our DFT code, 4 runs (159 atoms): 27 to 50 s each on one H100.", "HSE06 in our DFT code: both charges' relaxations, the points of both curves, and the searches for lower electronic states (159 atoms): 250 s on one H100.", "HSE06 relaxation of the perfect supercell, and band edges in the primitive cell, in our DFT code (160 atoms): 12 s on one H200.", "HSE06 electron–phonon couplings with the band edges in our DFT code (159 atoms): 96 s on one H100.", "DD-r²SCAN in our DFT code: both charges' relaxations, the points of both curves, and the searches for lower electronic states (159 atoms): 293 s on one H100.", "DD-r²SCAN relaxation of the perfect supercell, and band edges in the primitive cell, in our DFT code (160 atoms): 15 s on one H100.", "HISS in our DFT code: both charges' relaxations, the points of both curves, and the searches for lower electronic states (159 atoms): 332 s on one H100.", "HISS relaxation of the perfect supercell, and band edges in the primitive cell, in our DFT code (160 atoms): 33 s on one H200.", "r²SCAN in our DFT code: both charges' relaxations, the points of both curves, and the searches for lower electronic states (159 atoms): 1,294 s on 32 vCPUs (AMD EPYC 9755).", "r²SCAN relaxation of the perfect supercell, and band edges in the primitive cell, in our DFT code (160 atoms): 17 s on 32 vCPUs (AMD EPYC)."]}